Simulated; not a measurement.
{"material": "amorphous Ta₆₀Nb₃₃Zr₇ oxide", "nominal_atomic_percent": {"Nb": 9.52, "O": 71.14, "Ta": 17.32, "Zr": 2.02}, "how_its_cells_were_made": "The learned potential PET-MAD-S 1.6 cooled 6 melts of about 102 atoms (starting temperature 4000 to 4500 K) at 87 to 99 K/ps, with its pressure corrected to DFT's, to 45% of their starting temperature, and then to 300 K in a few ps. VASP, in r²SCAN+rVV10 without spin, then relaxed each glass's atoms and volume at 0 K. Springs kept the hot anions from pairing. So fast a quench leaves more disorder than a real glass has, and the composition may really crystallise or unmix.", "cells": 6, "density": {"method": "The volume that VASP's r²SCAN+rVV10 gave after the learned potential's quench.", "known_error": "It was 4% from the measured density (root mean square) in 45 oxide glasses and dense films.", "g_per_cm3": 6.17}, "thermal_conductivity": {"method": "Calculated by the harmonic theory of Allen and Feldman, in r²SCAN+rVV10 without spin, by our plane-wave PAW DFT code. That relaxed each cell's atoms again at its volume, to 0.003 eV/Å, and found its force constants by perturbation theory, at 500 eV and Γ. They were interpolated to 4×4×4 wavevectors, with the long-ranged forces of the Born charges. A mode's diffusivity sums its couplings to the others by the heat flux, and we gave that sum's delta function a Gaussian's standard deviation of 1 to 1.2 meV, which is four spacings of the lower half of the modes. The modes have Bose–Einstein statistics, and the structure is frozen at every temperature. Anharmonicity, the long free paths of sound waves, any electrons' heat and a film's interfaces are left out.", "known_error": "It usually reads low, and it failed its check on films. For about 55 bulk oxide glasses at room temperature, it gave a median 0.8 of the measured value, and 0.65 to 1.1 for eight in ten. About a quarter of those were measured as diffusivities, which we multiplied by our own heat capacities. For 19 oxide and nitride films the median was 0.8 too, but that range was 0.5 to 1.6, and it predicted the changes between one laboratory's films no better than assuming none. In–Zn and In–Ga–Zn oxides read 0.45 to 0.75, and no oxide of Hf or Zr could be checked. Other temperatures are nearly unchecked, and the cold values can be much lower still, as Si₃N₄'s was at 100 K.", "numerical_tests": "In tests on three to fourteen oxide cells each, other k-points, a higher cutoff or HSE06 moved the value at 300 K by under 2%. Twice the atoms moved Al₂O₃'s by 2%, and SiO₂'s by −1 ± 8%. VASP's force constants, with our own sum, agreed within 3% in two cells.", "at_300_k_w_per_m_k": 0.678, "its_standard_error_over_the_cells": 0.01, "by_cell_at_300_k_w_per_m_k": {"1": 0.684, "2": 0.71, "3": 0.655, "4": 0.668, "5": 0.699, "6": 0.65}, "thermal_diffusivity_at_300_k_mm2_per_s": 0.318, "by_temperature_w_per_m_k": {"100 K": 0.356, "150 K": 0.479, "200 K": 0.567, "250 K": 0.63, "300 K": 0.678, "400 K": 0.74, "500 K": 0.776, "600 K": 0.799}}, "minimum_thermal_conductivity": {"method": "Cahill and Pohl's formula, for comparison, with the speeds of sound from Voigt's averages of VASP's r²SCAN+rVV10 elastic constants. For those a learned potential proposed how the ions follow a strain.", "known_error": "For about 75 oxides and nitrides, the value at 300 K was a median 1.0 times the measured one, and 0.7 to 1.6 for eight in ten. Such cells' Young's moduli average about a fifth under the measured ones, so the speeds are probably a tenth low.", "longitudinal_and_transverse_speeds_km_per_s": [4.16, 2.33], "at_300_k_w_per_m_k": 0.77, "at_high_temperature_w_per_m_k": 0.83}, "thermodynamics": {"method": "Our harmonic sums over the same r²SCAN+rVV10 modes of our DFT code, at constant volume.", "known_error": "They weren't checked against measurements. They leave out anharmonicity, expansion, the glass transition and the configurational entropy.", "heat_capacity_j_per_g_k": {"100 K": 0.147, "150 K": 0.218, "200 K": 0.272, "250 K": 0.314, "300 K": 0.345, "400 K": 0.386, "500 K": 0.41, "600 K": 0.425}, "vibrational_entropy_at_300_k_j_per_k_and_mole_of_atoms": 20.0, "zero_point_energy_mev_per_atom": 71.6}, "vibrations": {"method": "Our sums over the same harmonic r²SCAN+rVV10 modes and Allen–Feldman diffusivities of our DFT code, with the cells pooled. A participation ratio is 1 where all atoms share a mode's energy equally.", "known_error": "They weren't checked against measurements. In four cells of various glasses, VASP's wavenumbers agreed within about 5 cm⁻¹ (root mean square). So small a cell describes the lowest band poorly, and overstates a localised mode's participation ratio.", "columns": ["per cent of the modes", "their mean diffusivity in mm²/s", "per cent of the conductivity at 300 K", "their mean participation ratio at Γ", "per cent of the infrared intensity at Γ, by the Born charges of every cell"], "by_wavenumber_per_cm": {"0 to 100": [10.4, 0.534, 23.4, 0.25, 0.7], "100 to 200": [17.3, 0.358, 25.1, 0.38, 4.5], "200 to 300": [17.2, 0.31, 20.1, 0.41, 13.0], "300 to 400": [14.2, 0.264, 12.7, 0.37, 12.3], "400 to 500": [12.2, 0.198, 7.1, 0.26, 13.6], "500 to 600": [7.3, 0.187, 3.4, 0.18, 16.4], "600 to 700": [8.9, 0.237, 4.2, 0.22, 25.3], "700 to 800": [3.7, 0.185, 1.1, 0.18, 8.4], "800 to 900": [4.3, 0.376, 2.0, 0.23, 4.0], "900 to 1000": [4.2, 0.207, 0.9, 0.15, 1.7], "1000 to 1100": [0.3, 0.058, 0.0, 0.09, 0.1]}}, "dielectric_response": {"method": "Perturbation theory in r²SCAN+rVV10 by our DFT code, on a shifted 2×2×2 mesh, with the ions' part from the harmonic modes at Γ. One soft mode can dominate that part in a cell, so these are medians over every cell.", "known_error": "These weren't themselves checked against measurements. In 356 oxide cells both constants were a median 2% above those of a method in VASP, whose static constant erred by about 25% against measured oxides. That one was 1.6 to 1.8 times too high for five of nine films with much La or Zr, and only 0.4 to 0.6 of the four highest measured constants, those of Nb₂O₅, SrTa₂O₆, LaLuO₃ and a bismuth borate.", "electronic_dielectric_constant": 4.4, "static_dielectric_constant": 20.6, "mean_born_charges_e": {"Nb": 6.03, "O": -2.51, "Ta": 6.25, "Zr": 5.62}}, "run_times": ["r²SCAN+rVV10 relaxation, perturbation theory with a field and Allen–Feldman sums in our DFT code, 6 runs (97 to 104 atoms): 515 to 796 s each on 16 vCPUs (AMD EPYC)."]}